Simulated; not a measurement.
{"formula": "Mg16PdAl12", "space_group": "Cm", "property": "relaxed structure and formation energy", "method": {"name": "r²SCAN", "program": "dft", "known_error": "On alloys and other crystals with few anions or none in our tests, it missed measured formation enthalpies by 0.05 eV per atom and volumes by 1.5% on average. Its competing phases and elements may have used any of our builds. Put on one zero, their energies agreed within 0.13 meV per atom in nine of ten, but about one magnetic run in fifty ended in another state."}, "notes": ["A learned potential took the relaxation's first steps, and DFT finished it. No distortion of lower symmetry was looked for, except any that an order of spins or orbitals brings, so the crystal may be unstable against one.", "The hull is built from a list of measured and predicted phases of these elements, in the same method. Most of those were relaxed by a learned potential and then loosely by DFT, which in a few left the potential's cell as it was.", "In our tests the cohesive energies of 22 transition metals missed by 0.4 eV per atom on average, and a compound carries its elements' errors in proportion.", "The states at the Fermi level are averaged over about 0.1 eV.", "A label such as Mg1 counts that element's sites, in the structure's order.", "The formation energy is relative to hcp Mg, fcc Pd (ferromagnetic in r²SCAN, unlike the real metal; the moments lower that metal by about 10 meV per Pd atom) and fcc Al.", "The relaxed crystal is itself among the listed phases, one from the Materials Project."], "caution": "Some of these results are doubtful; see the notes after them.", "values": {"formation_energy_eV_per_atom": -0.078, "energy_above_hull_meV_per_atom": 21, "cohesive_energy_eV_per_atom": 2.65, "band_gap_eV": 0.0, "states_at_fermi_level_per_eV_per_atom": 0.32, "unenhanced_sommerfeld_coefficient_mJ_per_K2_per_mol_of_atoms": 0.76, "density_g_per_cm3": 2.43, "volume_Å3_per_atom": 19.33, "magnetic_order": "none", "dimensions_of_bonding": 3, "is_polar": true, "nearest_neighbours_Å": {"Pd–Al": 2.6, "Al–Al": 2.64, "Mg–Pd": 2.79, "Mg–Al": 2.83, "Mg–Mg": 2.97}, "neighbours": {"Mg1": "1 Pd at 2.84 Å, 6 Mg (4 at 2.97 to 3.13 and 2 at 3.54 Å) and 7 Al at 3.01 to 3.43 Å", "Mg2": "12 Al at 3.10 to 3.23 Å and 4 Mg (1 at 3.13, 2 at 3.16 and 1 at 3.28 Å)", "Mg3": "5 Al (2 at 2.92, 1 at 2.94 and 2 at 3.12 Å) and 7 Mg (1 at 3.03, 4 at 3.07 and 2 at 3.11 Å)", "Mg4": "8 Al at 2.98 to 3.37 Å, 1 Pd at 2.99 Å and 5 Mg (2 at 3.06, 2 at 3.19 and 1 at 3.28 Å)", "Mg5": "5 Al at 2.83 to 3.22 Å, 7 Mg at 3.01 to 3.20 Å and 1 Pd at 3.14 Å", "Mg6": "5 Al at 2.83 to 3.09 Å, 7 Mg at 3.01 to 3.62 Å and 1 Pd at 3.17 Å", "Mg7 and Mg10": "5 Al at 2.84 to 3.19 Å and 8 Mg at 3.02 to 3.54 Å", "Mg8": "7 Mg at 3.02 to 3.62 Å and 9 Al at 3.04 to 3.47 Å", "Mg9": "1 Pd at 2.79 Å, 5 Al at 2.85 to 3.14 Å and 7 Mg at 2.97 to 3.47 Å", "Pd": "3 Al (1 at 2.60 and 2 at 2.62 Å) and 8 Mg at 2.79 to 3.17 Å", "Al1 and Al4": "3 Al at 2.64 to 2.75 Å and 8 Mg at 2.88 to 3.37 Å", "Al2 and Al6": "1 Pd at 2.60 to 2.62 Å, 3 Al at 2.68 to 2.75 Å and 8 Mg at 2.83 to 3.43 Å [distorted icosahedron]", "Al3 and Al5": "3 Al at 2.64 to 2.72 Å and 9 Mg at 2.84 to 3.47 Å [distorted icosahedron]", "Al7": "3 Al (1 at 2.66, 1 at 2.70 and 1 at 2.72 Å) and 8 Mg at 2.83 to 3.46 Å"}, "lowest_mixture_of_other_formulas": [{"formula": "Mg3Al2", "space_group": "P4_132", "share_of_atoms": 0.776, "formation_energy_eV_per_atom": -0.018, "structure_is_from": "OQMD"}, {"formula": "Mg2PdAl3", "space_group": "P6_3/mmc", "share_of_atoms": 0.207, "formation_energy_eV_per_atom": -0.408, "structure_is_from": "Alexandria"}, {"formula": "Mg", "share_of_atoms": 0.017}], "energy_above_that_mixture_meV_per_atom": 21}, "structure": {"cell": {"a": 10.397, "b": 14.58, "c": 9.004, "beta": 124.78}, "sites": [["Mg", "2a", 0, 0, 0], ["Mg", "2a", 0.0118, 0, 0.3558], ["Mg", "2a", 0.3167, 0, 0.0559], ["Mg", "2a", 0.3848, 0, 0.6876], ["Mg", "4b", 0.0219, 0.3093, 0.6624], ["Mg", "4b", 0.0507, 0.3707, 0.3634], ["Mg", "4b", 0.2056, 0.2009, 0.0307], ["Mg", "4b", 0.3316, 0.3251, 0.3543], ["Mg", "4b", 0.35, 0.3413, 0.7502], ["Mg", "4b", 0.4506, 0.1548, 0.9517], ["Pd", "2a", 0.6802, 0, 0.7037], ["Al", "2a", 0.6462, 0, 0.1776], ["Al", "2a", 0.8225, 0, 0.5417], ["Al", "4b", 0.001, 0.1875, 0.1646], ["Al", "4b", 0.1013, 0.0934, 0.7129], ["Al", "4b", 0.189, 0.1852, 0.5315], ["Al", "4b", 0.2329, 0.4079, 0.9834], ["Al", "4b", 0.271, 0.0912, 0.3367]], "relaxed_in": "r²SCAN", "before_relaxation": {"source": "a calculated one from the Materials Project", "space_group": "Cm", "cell": {"a": 10.475, "b": 14.689, "c": 9.07, "beta": 124.87}, "sites": [["Mg", "2a", 0, 0, 0], ["Mg", "2a", 0.0132, 0, 0.3554], ["Mg", "2a", 0.3164, 0, 0.0556], ["Mg", "2a", 0.3877, 0, 0.6851], ["Mg", "4b", 0.0229, 0.3088, 0.6614], ["Mg", "4b", 0.0511, 0.3714, 0.3623], ["Mg", "4b", 0.2059, 0.2013, 0.0295], ["Mg", "4b", 0.3321, 0.3251, 0.3535], ["Mg", "4b", 0.351, 0.3411, 0.7495], ["Mg", "4b", 0.4491, 0.1543, 0.9487], ["Pd", "2a", 0.6805, 0, 0.7017], ["Al", "2a", 0.6462, 0, 0.1764], ["Al", "2a", 0.824, 0, 0.54], ["Al", "4b", 0.0013, 0.1883, 0.1635], ["Al", "4b", 0.1021, 0.0936, 0.7124], ["Al", "4b", 0.1894, 0.1854, 0.5303], ["Al", "4b", 0.2333, 0.4074, 0.9835], ["Al", "4b", 0.2714, 0.0916, 0.3348]]}}, "notes_on_the_results": {"notes": ["Learned potentials relaxed some other structures of this formula and put them higher, and DFT didn't calculate them, so one may still be lower. The nearest is in space group R3m, and is estimated to lie about 15 meV per atom higher.", "No moments survive from a start with parallel spins."]}, "run_times": {"relaxation_and_ground_state": ["The learned potential PET-MAD, first guess at the structure, which DFT may not use (29 atoms): 14 s on 4 vCPUs (AMD EPYC).", "r²SCAN single point, 4 runs (29 atoms): from 14 s (60 k-points, light settings) to 63 s (180 k-points) on 16 vCPUs (AMD EPYC), summing to 2.0 min.", "r²SCAN relaxation, 2 runs (29 atoms): 61 s (72 k-points, 5 steps) and 62 s (180 k-points, 4 steps) on 16 vCPUs.", "r²SCAN single point with band energies (29 atoms, 90 k-points, bands at 156 k-points): 4.1 min on 16 vCPUs (Intel Xeon).", "Together these used 2.2 vCPU-hours."]}}